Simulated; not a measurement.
{"material": "amorphous La₀.₈Mg₀.₂O₁.₄ on 4H-SiC", "family": "amorphous insulators on GaN and silicon carbide", "design": {"channel": "4H-SiC", "host": "La", "guest": "Mg", "share": 0.2, "nitrogen": 0}, "what": "one periodic stack of amorphous La₀.₈Mg₀.₂O₁.₄ and 4H-SiC(0001), with two interfaces", "formula": "La28Mg7C120H24O61Si120", "method": "Quenched from the melt with the learned potential PET-MAD, and partly relaxed in r²SCAN with the channel's inner planes held. The barriers use this stack's line-up, HSE06 edges for the channel, and dielectric-dependent PBE0 edges for the vibrating glass. The channel is two mirrored halves, whose backs are capped with hydrogen and face each other across a gap.", "check_against_measurements": {"summary": "Barriers for holes were compared with 18 photoemission values from three groups, mostly of simple oxides on GaN. A change of insulator within one group's values was 0.63 eV off, against 1.03 eV for predicting no change, but among the metal oxides alone it was hardly better than predicting no change. Barriers for electrons failed the same check (1.6 eV off, no better than no change), and oxynitrides, the interface's own dipole and the other properties are unchecked.", "properties": {"barrier for holes": {"bar": "missed, with an error in a change of 0.63 eV, where 0.5 was allowed and predicting no change gives 1.03", "least_change_taken_as_resolved": "0.65 eV"}}, "failed": {"barrier for electrons": "an error in a change of 1.63 eV, against a bar of 0.50 and 1.60 for predicting no change"}}, "known_limit": "Against 12 measured cases on GaN and SiC, ten of this method's conduction edges were within about 0.8 eV, as often high as low. MgO's was about 3 eV too low, and that of an oxide of Al and Ti 1.5 eV too high. So a change in the barrier for electrons between insulators was no better than predicting none.", "caveats": ["By our own rule, a cell is partly crystallised if its cations' strongest Bragg peak is over half a perfect crystal's. Glassy ones have 0.15 to 0.4 of it, and some lie between.", "The hybrid's gaps of these glasses can miss those of real films by about 2 eV either way. Silica's is 9.9 eV against a measured 8.9 (Afanas'ev and Stesmans, 2000), and MgO's barriers on GaN are 2.3 eV for holes and 0.1 for electrons, against a measured 1.2 and 2.8 (Supardan and colleagues, 2019)."], "quench_ps": 13.8, "partly_crystallised": false, "strongest_bragg_peak_of_the_cations": 0.355, "barriers_ev": {"electrons": 0.646, "holes": 1.409}, "r2scan_gap_at_one_k_point_ev": 1.34, "largest_force_left_ev_angstrom": 0.15, "structure_from_learned_potential": {"lattice_angstrom": [[9.228, 5.328, 0.0], [-9.228, 5.328, 0.0], [0.0, 0.0, 45.248]], "sites_fractional": [["Si", 0.9977, 0.4962, 0.606], ["Si", 0.1661, 0.8312, 0.6069], ["Si", 0.9992, 0.9976, 0.6069], ["Si", 0.1666, 0.3347, 0.6053], ["Si", 0.3324, 0.6638, 0.607], ["Si", 0.3291, 0.1635, 0.6021], ["Si", 0.4954, 0.4936, 0.6058], ["Si", 0.6649, 0.8299, 0.6063], ["Si", 0.5006, 0.0066, 0.6057], ["Si", 0.6698, 0.3339, 0.6058], ["Si", 0.8323, 0.6652, 0.6057], ["Si", 0.8341, 0.1634, 0.6061], ["C", 0.1661, 0.6643, 0.5925], ["C", 0.3302, 0.9964, 0.5911], ["C", 0.1631, 0.1656, 0.5913], ["C", 0.3336, 0.4995, 0.5915], ["C", 0.4991, 0.8346, 0.5931], ["C", 0.5005, 0.3309, 0.5915], ["C", 0.6636, 0.6627, 0.5921], ["C", 0.832, 0.9965, 0.5921], ["C", 0.6697, 0.1678, 0.5916], ["C", 0.8335, 0.5, 0.5914], ["C", 0.0, 0.8321, 0.5923], ["C", 0.9983, 0.331, 0.5917], ["Si", 0.1666, 0.6663, 0.5506], ["Si", 0.3324, 0.9991, 0.5497], ["Si", 0.1659, 0.1663, 0.5498], ["Si", 0.3334, 0.5003, 0.5501], ["Si", 0.4997, 0.8336, 0.5507], ["Si", 0.5001, 0.3329, 0.5498], ["Si", 0.666, 0.666, 0.5503], ["Si", 0.833, 0.9993, 0.5504], ["Si", 0.6675, 0.1669, 0.5501], ["Si", 0.8334, 0.5001, 0.55], ["Si", 0.0001, 0.8331, 0.5505], ["Si", 0.9995, 0.3329, 0.5501], ["C", 0.1667, 0.5, 0.5362], ["C", 0.3333, 0.8333, 0.5362], ["C", 0.1667, 1.0, 0.5362], ["C", 0.3333, 0.3333, 0.5362], ["C", 0.5, 0.6667, 0.5362], ["C", 0.5, 0.1667, 0.5362], ["C", 0.6667, 0.5, 0.5362], ["C", 0.8333, 0.8333, 0.5362], ["C", 0.6667, 1.0, 0.5362], ["C", 0.8333, 0.3333, 0.5362], ["C", 0.0, 0.6667, 0.5362], ["C", 0.0, 0.1667, 0.5362], ["Si", 0.1667, 0.5, 0.4944], ["Si", 0.3333, 0.8333, 0.4944], ["Si", 0.1667, 1.0, 0.4944], ["Si", 0.3333, 0.3333, 0.4944], ["Si", 0.5, 0.6667, 0.4944], ["Si", 0.5, 0.1667, 0.4944], ["Si", 0.6667, 0.5, 0.4944], ["Si", 0.8333, 0.8333, 0.4944], ["Si", 0.6667, 1.0, 0.4944], ["Si", 0.8333, 0.3333, 0.4944], ["Si", 0.0, 0.6667, 0.4944], ["Si", 0.0, 0.1667, 0.4944], ["C", 0.1667, 0.6667, 0.4804], ["C", 0.3333, 0.0, 0.4804], ["C", 0.1667, 0.1667, 0.4804], ["C", 0.3333, 0.5, 0.4804], ["C", 0.5, 0.8333, 0.4804], ["C", 0.5, 0.3333, 0.4804], ["C", 0.6667, 0.6667, 0.4804], ["C", 0.8333, 0.0, 0.4804], ["C", 0.6667, 0.1667, 0.4804], ["C", 0.8333, 0.5, 0.4804], ["C", 0.0, 0.8333, 0.4804], ["C", 0.0, 0.3333, 0.4804], ["Si", 0.1667, 0.6667, 0.4387], ["Si", 0.3333, 0.0, 0.4387], ["Si", 0.1667, 0.1667, 0.4387], ["Si", 0.3333, 0.5, 0.4387], ["Si", 0.5, 0.8333, 0.4387], ["Si", 0.5, 0.3333, 0.4387], ["Si", 0.6667, 0.6667, 0.4387], ["Si", 0.8333, 0.0, 0.4387], ["Si", 0.6667, 0.1667, 0.4387], ["Si", 0.8333, 0.5, 0.4387], ["Si", 0.0, 0.8333, 0.4387], ["Si", 0.0, 0.3333, 0.4387], ["C", 1.0, 0.5, 0.4249], ["C", 0.1667, 0.8333, 0.4249], ["C", 0.0, 0.0, 0.4249], ["C", 0.1667, 0.3333, 0.4249], ["C", 0.3333, 0.6667, 0.4249], ["C", 0.3333, 0.1667, 0.4249], ["C", 0.5, 0.5, 0.4249], ["C", 0.6667, 0.8333, 0.4249], ["C", 0.5, 1.0, 0.4249], ["C", 0.6667, 0.3333, 0.4249], ["C", 0.8333, 0.6667, 0.4249], ["C", 0.8333, 0.1667, 0.4249], ["Si", 1.0, 0.5, 0.3831], ["Si", 0.1667, 0.8333, 0.3831], ["Si", 0.0, 0.0, 0.3831], ["Si", 0.1667, 0.3333, 0.3831], ["Si", 0.3333, 0.6667, 0.3831], ["Si", 0.3333, 0.1667, 0.3831], ["Si", 0.5, 0.5, 0.3831], ["Si", 0.6667, 0.8333, 0.3831], ["Si", 0.5, 1.0, 0.3831], ["Si", 0.6667, 0.3333, 0.3831], ["Si", 0.8333, 0.6667, 0.3831], ["Si", 0.8333, 0.1667, 0.3831], ["C", 0.1667, 0.6667, 0.3691], ["C", 0.3333, 0.0, 0.3691], ["C", 0.1667, 0.1667, 0.3691], ["C", 0.3333, 0.5, 0.3691], ["C", 0.5, 0.8333, 0.3691], ["C", 0.5, 0.3333, 0.3691], ["C", 0.6667, 0.6667, 0.3691], ["C", 0.8333, 0.0, 0.3691], ["C", 0.6667, 0.1667, 0.3691], ["C", 0.8333, 0.5, 0.3691], ["C", 0.0, 0.8333, 0.3691], ["C", 0.0, 0.3333, 0.3691], ["H", 0.1667, 0.6667, 0.3455], ["H", 0.3333, 0.0, 0.3455], ["H", 0.1667, 0.1667, 0.3455], ["H", 0.3333, 0.5, 0.3455], ["H", 0.5, 0.8333, 0.3455], ["H", 0.5, 0.3333, 0.3455], ["H", 0.6667, 0.6667, 0.3455], ["H", 0.8333, 0.0, 0.3455], ["H", 0.6667, 0.1667, 0.3455], ["H", 0.8333, 0.5, 0.3455], ["H", 0.0, 0.8333, 0.3455], ["H", 0.0, 0.3333, 0.3455], ["Si", 0.0014, 0.5027, 0.9993], ["Si", 0.1624, 0.8308, 0.999], ["Si", 0.9988, 0.0021, 0.9981], ["Si", 0.1648, 0.3373, 0.9985], ["Si", 0.3343, 0.6712, 0.9976], ["Si", 0.3358, 0.1656, 0.9976], ["Si", 0.4969, 0.4972, 0.0001], ["Si", 0.6686, 0.8329, 0.9989], ["Si", 0.5073, 0.0034, 0.9986], ["Si", 0.6696, 0.3333, 0.0061], ["Si", 0.8239, 0.6564, 0.0009], ["Si", 0.8374, 0.1722, 0.0005], ["C", 0.1681, 0.6689, 0.0134], ["C", 0.3347, 0.9994, 0.0122], ["C", 0.1686, 0.1683, 0.0118], ["C", 0.3324, 0.5022, 0.0129], ["C", 0.5026, 0.8352, 0.0128], ["C", 0.4983, 0.3314, 0.0142], ["C", 0.6626, 0.6647, 0.0142], ["C", 0.8339, 0.0014, 0.0132], ["C", 0.6687, 0.1658, 0.0152], ["C", 0.8357, 0.5001, 0.0159], ["C", 0.9948, 0.8315, 0.0126], ["C", 0.0017, 0.3365, 0.0145], ["Si", 0.1673, 0.6671, 0.0551], ["Si", 0.3334, 0.9997, 0.0547], ["Si", 0.167, 0.1668, 0.0546], ["Si", 0.3328, 0.5007, 0.055], ["Si", 0.5002, 0.8335, 0.0549], ["Si", 0.4992, 0.3327, 0.056], ["Si", 0.6657, 0.6667, 0.0557], ["Si", 0.8336, 0.0001, 0.0552], ["Si", 0.6669, 0.1662, 0.0565], ["Si", 0.8341, 0.5002, 0.0567], ["Si", 0.9991, 0.8333, 0.055], ["Si", 0.0008, 0.3342, 0.0556], ["C", 0.1667, 0.5, 0.0694], ["C", 0.3333, 0.8333, 0.0694], ["C", 0.1667, 1.0, 0.0694], ["C", 0.3333, 0.3333, 0.0694], ["C", 0.5, 0.6667, 0.0694], ["C", 0.5, 0.1667, 0.0694], ["C", 0.6667, 0.5, 0.0694], ["C", 0.8333, 0.8333, 0.0694], ["C", 0.6667, 1.0, 0.0694], ["C", 0.8333, 0.3333, 0.0694], ["C", 0.0, 0.6667, 0.0694], ["C", 0.0, 0.1667, 0.0694], ["Si", 0.1667, 0.5, 0.1113], ["Si", 0.3333, 0.8333, 0.1113], ["Si", 0.1667, 1.0, 0.1113], ["Si", 0.3333, 0.3333, 0.1113], ["Si", 0.5, 0.6667, 0.1113], ["Si", 0.5, 0.1667, 0.1113], ["Si", 0.6667, 0.5, 0.1113], ["Si", 0.8333, 0.8333, 0.1113], ["Si", 0.6667, 1.0, 0.1113], ["Si", 0.8333, 0.3333, 0.1113], ["Si", 0.0, 0.6667, 0.1113], ["Si", 0.0, 0.1667, 0.1113], ["C", 0.1667, 0.6667, 0.1252], ["C", 0.3333, 0.0, 0.1252], ["C", 0.1667, 0.1667, 0.1252], ["C", 0.3333, 0.5, 0.1252], ["C", 0.5, 0.8333, 0.1252], ["C", 0.5, 0.3333, 0.1252], ["C", 0.6667, 0.6667, 0.1252], ["C", 0.8333, 0.0, 0.1252], ["C", 0.6667, 0.1667, 0.1252], ["C", 0.8333, 0.5, 0.1252], ["C", 0.0, 0.8333, 0.1252], ["C", 0.0, 0.3333, 0.1252], ["Si", 0.1667, 0.6667, 0.1669], ["Si", 0.3333, 0.0, 0.1669], ["Si", 0.1667, 0.1667, 0.1669], ["Si", 0.3333, 0.5, 0.1669], ["Si", 0.5, 0.8333, 0.1669], ["Si", 0.5, 0.3333, 0.1669], ["Si", 0.6667, 0.6667, 0.1669], ["Si", 0.8333, 0.0, 0.1669], ["Si", 0.6667, 0.1667, 0.1669], ["Si", 0.8333, 0.5, 0.1669], ["Si", 0.0, 0.8333, 0.1669], ["Si", 0.0, 0.3333, 0.1669], ["C", 1.0, 0.5, 0.1807], ["C", 0.1667, 0.8333, 0.1807], ["C", 0.0, 0.0, 0.1807], ["C", 0.1667, 0.3333, 0.1807], ["C", 0.3333, 0.6667, 0.1807], ["C", 0.3333, 0.1667, 0.1807], ["C", 0.5, 0.5, 0.1807], ["C", 0.6667, 0.8333, 0.1807], ["C", 0.5, 1.0, 0.1807], ["C", 0.6667, 0.3333, 0.1807], ["C", 0.8333, 0.6667, 0.1807], ["C", 0.8333, 0.1667, 0.1807], ["Si", 1.0, 0.5, 0.2226], ["Si", 0.1667, 0.8333, 0.2226], ["Si", 0.0, 0.0, 0.2226], ["Si", 0.1667, 0.3333, 0.2226], ["Si", 0.3333, 0.6667, 0.2226], ["Si", 0.3333, 0.1667, 0.2226], ["Si", 0.5, 0.5, 0.2226], ["Si", 0.6667, 0.8333, 0.2226], ["Si", 0.5, 1.0, 0.2226], ["Si", 0.6667, 0.3333, 0.2226], ["Si", 0.8333, 0.6667, 0.2226], ["Si", 0.8333, 0.1667, 0.2226], ["C", 0.1667, 0.6667, 0.2365], ["C", 0.3333, 0.0, 0.2365], ["C", 0.1667, 0.1667, 0.2365], ["C", 0.3333, 0.5, 0.2365], ["C", 0.5, 0.8333, 0.2365], ["C", 0.5, 0.3333, 0.2365], ["C", 0.6667, 0.6667, 0.2365], ["C", 0.8333, 0.0, 0.2365], ["C", 0.6667, 0.1667, 0.2365], ["C", 0.8333, 0.5, 0.2365], ["C", 0.0, 0.8333, 0.2365], ["C", 0.0, 0.3333, 0.2365], ["H", 0.1667, 0.6667, 0.2602], ["H", 0.3333, 0.0, 0.2602], ["H", 0.1667, 0.1667, 0.2602], ["H", 0.3333, 0.5, 0.2602], ["H", 0.5, 0.8333, 0.2602], ["H", 0.5, 0.3333, 0.2602], ["H", 0.6667, 0.6667, 0.2602], ["H", 0.8333, 0.0, 0.2602], ["H", 0.6667, 0.1667, 0.2602], ["H", 0.8333, 0.5, 0.2602], ["H", 0.0, 0.8333, 0.2602], ["H", 0.0, 0.3333, 0.2602], ["O", 0.7954, 0.9981, 0.7603], ["O", 0.1697, 0.3396, 0.6407], ["La", 0.6133, 0.8101, 0.7327], ["La", 0.0266, 0.2085, 0.7424], ["O", 0.815, 0.3633, 0.9148], ["O", 0.8119, 0.3089, 0.8337], ["La", 0.9369, 0.7923, 0.9334], ["O", 0.321, 0.0063, 0.7001], ["La", 0.9922, 0.2107, 0.8503], ["O", 0.1927, 0.1738, 0.8543], ["O", 0.6048, 0.6702, 0.7782], ["O", 0.3289, 0.4748, 0.8939], ["O", 0.6716, 0.3354, 0.6417], ["O", 0.0288, 0.639, 0.8571], ["La", 0.4883, 0.6367, 0.9303], ["La", 0.4502, 0.1296, 0.7431], ["La", 0.6263, 0.3621, 0.94], ["O", 0.4919, 0.4812, 0.642], ["Mg", 0.9951, 0.6596, 0.6598], ["O", 0.9149, 0.8552, 0.8338], ["O", 0.5073, 0.9867, 0.772], ["La", 0.0576, 0.926, 0.7069], ["La", 0.7142, 0.5314, 0.7336], ["O", 0.0082, 0.1435, 0.801], ["O", 0.841, 0.7856, 0.7316], ["O", 0.1956, 0.6819, 0.7807], ["O", 0.312, 0.0072, 0.8212], ["O", 0.9851, 0.4909, 0.6419], ["La", 0.3514, 0.5699, 0.7942], ["La", 0.7468, 0.1278, 0.793], ["O", 0.9947, 0.0052, 0.9615], ["O", 0.5329, 0.023, 0.9629], ["La", 0.4377, 0.2184, 0.6679], ["O", 0.4956, 0.0328, 0.6408], ["La", 0.1294, 0.9203, 0.8594], ["O", 0.8379, 0.8807, 0.8993], ["O", 0.9918, 0.5055, 0.9643], ["La", 0.1759, 0.2023, 0.9266], ["O", 0.1522, 0.3412, 0.9625], ["La", 0.2451, 0.6289, 0.8686], ["O", 0.5384, 0.338, 0.7682], ["La", 0.1064, 0.5688, 0.7341], ["La", 0.3202, 0.4854, 0.6825], ["O", 0.1661, 0.8256, 0.6431], ["O", 0.3407, 0.6783, 0.7146], ["La", 0.3912, 0.855, 0.6763], ["O", 0.6656, 0.5354, 0.8427], ["O", 0.1483, 0.9803, 0.9104], ["La", 0.7988, 0.4595, 0.8719], ["O", 0.8297, 0.5994, 0.7811], ["O", 0.5538, 0.86, 0.896], ["La", 0.4378, 0.3665, 0.8672], ["La", 0.8272, 0.3154, 0.6783], ["O", 0.492, 0.4789, 0.9643], ["O", 0.6668, 0.8192, 0.6425], ["O", 0.4061, 0.776, 0.8314], ["O", 0.6408, 0.5294, 0.9052], ["O", 0.8321, 0.6648, 0.642], ["O", 0.0573, 0.3772, 0.7015], ["La", 0.7563, 0.0194, 0.9269], ["O", 0.002, 0.0053, 0.6425], ["O", 0.3342, 0.6575, 0.6429], ["Mg", 0.7796, 0.9845, 0.6681], ["O", 0.9666, 0.6258, 0.7019], ["O", 0.1444, 0.458, 0.8316], ["O", 0.7953, 0.6198, 0.9659], ["O", 0.1372, 0.0324, 0.7536], ["O", 0.6766, 0.8286, 0.9626], ["O", 0.4078, 0.4114, 0.8175], ["Mg", 0.3421, 0.8657, 0.7991], ["O", 0.7323, 0.0106, 0.8401], ["Mg", 0.0737, 0.1793, 0.6668], ["O", 0.2537, 0.2384, 0.6898], ["La", 0.3399, 0.9542, 0.9307], ["O", 0.1502, 0.8301, 0.963], ["La", 0.2458, 0.1904, 0.7986], ["O", 0.8386, 0.1849, 0.965], ["O", 0.3507, 0.1699, 0.9611], ["O", 0.6197, 0.2923, 0.7058], ["La", 0.9732, 0.5228, 0.8063], ["La", 0.7052, 0.7843, 0.858], ["O", 0.4998, 0.1945, 0.8927], ["Mg", 0.6153, 0.5017, 0.7996], ["O", 0.6263, 0.9653, 0.6953], ["La", 0.5179, 0.0097, 0.8599], ["O", 0.5775, 0.6005, 0.7002], ["O", 0.9847, 0.2199, 0.9069], ["O", 0.9388, 0.0548, 0.6972], ["O", 0.8383, 0.1584, 0.6426], ["La", 0.8894, 0.8567, 0.7824], ["O", 0.238, 0.3861, 0.7618], ["Mg", 0.6589, 0.6455, 0.6606], ["Mg", 0.9687, 0.3518, 0.9395], ["O", 0.3444, 0.6832, 0.9617], ["O", 0.2985, 0.8618, 0.8823], ["O", 0.9212, 0.3535, 0.7642]]}, "structure_after_r2scan": {"lattice_angstrom": [[9.228, 5.328, 0.0], [-9.228, 5.328, 0.0], [0.0, 0.0, 45.248]], "sites_fractional": [["Si", 0.9982, 0.4964, 0.6059], ["Si", 0.1624, 0.8281, 0.6073], ["Si", 0.0004, 0.9984, 0.608], ["Si", 0.1689, 0.3382, 0.6054], ["Si", 0.3326, 0.6644, 0.6071], ["Si", 0.3295, 0.164, 0.5959], ["Si", 0.4952, 0.4963, 0.6061], ["Si", 0.6654, 0.8321, 0.6067], ["Si", 0.5025, 0.0087, 0.6055], ["Si", 0.6723, 0.3347, 0.6061], ["Si", 0.832, 0.6664, 0.606], ["Si", 0.8362, 0.1654, 0.6066], ["C", 0.1663, 0.6648, 0.5925], ["C", 0.3291, 0.9959, 0.5914], ["C", 0.164, 0.1668, 0.5915], ["C", 0.3346, 0.5011, 0.5913], ["C", 0.4995, 0.8362, 0.5933], ["C", 0.5005, 0.3314, 0.592], ["C", 0.6636, 0.664, 0.5924], ["C", 0.8337, 0.9979, 0.5927], ["C", 0.6713, 0.169, 0.5917], ["C", 0.8336, 0.5013, 0.5915], ["C", 0.9997, 0.8332, 0.5926], ["C", 0.9998, 0.3318, 0.5918], ["Si", 0.1661, 0.6659, 0.5507], ["Si", 0.3319, 0.9979, 0.5491], ["Si", 0.165, 0.1663, 0.5492], ["Si", 0.3336, 0.5011, 0.5501], ["Si", 0.5003, 0.8339, 0.5509], ["Si", 0.5009, 0.3338, 0.5492], ["Si", 0.6659, 0.6665, 0.5505], ["Si", 0.8331, 0.9991, 0.5508], ["Si", 0.6687, 0.1672, 0.5503], ["Si", 0.8338, 0.5002, 0.5502], ["Si", 0.9994, 0.8328, 0.5507], ["Si", 0.9997, 0.3334, 0.5503], ["C", 0.1667, 0.5, 0.5362], ["C", 0.3333, 0.8333, 0.5362], ["C", 0.1667, 1.0, 0.5362], ["C", 0.3333, 0.3333, 0.5362], ["C", 0.5, 0.6667, 0.5362], ["C", 0.5, 0.1667, 0.5362], ["C", 0.6667, 0.5, 0.5362], ["C", 0.8333, 0.8333, 0.5362], ["C", 0.6667, 1.0, 0.5362], ["C", 0.8333, 0.3333, 0.5362], ["C", 0.0, 0.6667, 0.5362], ["C", 0.0, 0.1667, 0.5362], ["Si", 0.1667, 0.5, 0.4944], ["Si", 0.3333, 0.8333, 0.4944], ["Si", 0.1667, 1.0, 0.4944], ["Si", 0.3333, 0.3333, 0.4944], ["Si", 0.5, 0.6667, 0.4944], ["Si", 0.5, 0.1667, 0.4944], ["Si", 0.6667, 0.5, 0.4944], ["Si", 0.8333, 0.8333, 0.4944], ["Si", 0.6667, 1.0, 0.4944], ["Si", 0.8333, 0.3333, 0.4944], ["Si", 0.0, 0.6667, 0.4944], ["Si", 0.0, 0.1667, 0.4944], ["C", 0.1667, 0.6667, 0.4804], ["C", 0.3333, 0.0, 0.4804], ["C", 0.1667, 0.1667, 0.4804], ["C", 0.3333, 0.5, 0.4804], ["C", 0.5, 0.8333, 0.4804], ["C", 0.5, 0.3333, 0.4804], ["C", 0.6667, 0.6667, 0.4804], ["C", 0.8333, 0.0, 0.4804], ["C", 0.6667, 0.1667, 0.4804], ["C", 0.8333, 0.5, 0.4804], ["C", 0.0, 0.8333, 0.4804], ["C", 0.0, 0.3333, 0.4804], ["Si", 0.1667, 0.6667, 0.4387], ["Si", 0.3333, 0.0, 0.4387], ["Si", 0.1667, 0.1667, 0.4387], ["Si", 0.3333, 0.5, 0.4387], ["Si", 0.5, 0.8333, 0.4387], ["Si", 0.5, 0.3333, 0.4387], ["Si", 0.6667, 0.6667, 0.4387], ["Si", 0.8333, 0.0, 0.4387], ["Si", 0.6667, 0.1667, 0.4387], ["Si", 0.8333, 0.5, 0.4387], ["Si", 0.0, 0.8333, 0.4387], ["Si", 0.0, 0.3333, 0.4387], ["C", 1.0, 0.5, 0.4249], ["C", 0.1667, 0.8333, 0.4249], ["C", 0.0, 0.0, 0.4249], ["C", 0.1667, 0.3333, 0.4249], ["C", 0.3333, 0.6667, 0.4249], ["C", 0.3333, 0.1667, 0.4249], ["C", 0.5, 0.5, 0.4249], ["C", 0.6667, 0.8333, 0.4249], ["C", 0.5, 1.0, 0.4249], ["C", 0.6667, 0.3333, 0.4249], ["C", 0.8333, 0.6667, 0.4249], ["C", 0.8333, 0.1667, 0.4249], ["Si", 1.0, 0.5, 0.3831], ["Si", 0.1667, 0.8333, 0.3831], ["Si", 0.0, 0.0, 0.3831], ["Si", 0.1667, 0.3333, 0.3831], ["Si", 0.3333, 0.6667, 0.3831], ["Si", 0.3333, 0.1667, 0.3831], ["Si", 0.5, 0.5, 0.3831], ["Si", 0.6667, 0.8333, 0.3831], ["Si", 0.5, 1.0, 0.3831], ["Si", 0.6667, 0.3333, 0.3831], ["Si", 0.8333, 0.6667, 0.3831], ["Si", 0.8333, 0.1667, 0.3831], ["C", 0.1667, 0.6667, 0.3691], ["C", 0.3333, 0.0, 0.3691], ["C", 0.1667, 0.1667, 0.3691], ["C", 0.3333, 0.5, 0.3691], ["C", 0.5, 0.8333, 0.3691], ["C", 0.5, 0.3333, 0.3691], ["C", 0.6667, 0.6667, 0.3691], ["C", 0.8333, 0.0, 0.3691], ["C", 0.6667, 0.1667, 0.3691], ["C", 0.8333, 0.5, 0.3691], ["C", 0.0, 0.8333, 0.3691], ["C", 0.0, 0.3333, 0.3691], ["H", 0.1667, 0.6667, 0.3455], ["H", 0.3333, 0.0, 0.3455], ["H", 0.1667, 0.1667, 0.3455], ["H", 0.3333, 0.5, 0.3455], ["H", 0.5, 0.8333, 0.3455], ["H", 0.5, 0.3333, 0.3455], ["H", 0.6667, 0.6667, 0.3455], ["H", 0.8333, 0.0, 0.3455], ["H", 0.6667, 0.1667, 0.3455], ["H", 0.8333, 0.5, 0.3455], ["H", 0.0, 0.8333, 0.3455], ["H", 0.0, 0.3333, 0.3455], ["Si", 0.002, 0.5012, 0.9991], ["Si", 0.1622, 0.8297, 0.9988], ["Si", 0.9991, 0.0033, 0.9985], ["Si", 0.1645, 0.3365, 0.9986], ["Si", 0.3359, 0.6702, 0.9972], ["Si", 0.3336, 0.1631, 0.9978], ["Si", 0.4966, 0.4987, 0.9998], ["Si", 0.6691, 0.8343, 0.9993], ["Si", 0.5044, 0.0022, 0.9989], ["Si", 0.6691, 0.3331, 0.011], ["Si", 0.8225, 0.6559, 0.0009], ["Si", 0.8377, 0.1717, 0.0007], ["C", 0.1682, 0.6677, 0.013], ["C", 0.3332, 0.9981, 0.0125], ["C", 0.1689, 0.1684, 0.0122], ["C", 0.3321, 0.5012, 0.013], ["C", 0.5025, 0.8355, 0.0129], ["C", 0.4991, 0.3314, 0.0137], ["C", 0.6625, 0.6649, 0.0143], ["C", 0.8341, 0.0021, 0.0136], ["C", 0.6679, 0.1658, 0.0151], ["C", 0.8358, 0.4997, 0.0158], ["C", 0.9944, 0.8308, 0.0123], ["C", 0.0014, 0.3358, 0.0146], ["Si", 0.1677, 0.6667, 0.0547], ["Si", 0.3326, 0.9987, 0.0547], ["Si", 0.1667, 0.1665, 0.0546], ["Si", 0.3328, 0.501, 0.0548], ["Si", 0.4997, 0.8331, 0.0547], ["Si", 0.4985, 0.3328, 0.0565], ["Si", 0.6655, 0.6671, 0.0555], ["Si", 0.834, 0.0003, 0.0552], ["Si", 0.6668, 0.1653, 0.057], ["Si", 0.8351, 0.5008, 0.0572], ["Si", 0.9986, 0.8332, 0.0547], ["Si", 0.0013, 0.3341, 0.0555], ["C", 0.1667, 0.5, 0.0694], ["C", 0.3333, 0.8333, 0.0694], ["C", 0.1667, 1.0, 0.0694], ["C", 0.3333, 0.3333, 0.0694], ["C", 0.5, 0.6667, 0.0694], ["C", 0.5, 0.1667, 0.0694], ["C", 0.6667, 0.5, 0.0694], ["C", 0.8333, 0.8333, 0.0694], ["C", 0.6667, 1.0, 0.0694], ["C", 0.8333, 0.3333, 0.0694], ["C", 0.0, 0.6667, 0.0694], ["C", 0.0, 0.1667, 0.0694], ["Si", 0.1667, 0.5, 0.1113], ["Si", 0.3333, 0.8333, 0.1113], ["Si", 0.1667, 1.0, 0.1113], ["Si", 0.3333, 0.3333, 0.1113], ["Si", 0.5, 0.6667, 0.1113], ["Si", 0.5, 0.1667, 0.1113], ["Si", 0.6667, 0.5, 0.1113], ["Si", 0.8333, 0.8333, 0.1113], ["Si", 0.6667, 1.0, 0.1113], ["Si", 0.8333, 0.3333, 0.1113], ["Si", 0.0, 0.6667, 0.1113], ["Si", 0.0, 0.1667, 0.1113], ["C", 0.1667, 0.6667, 0.1252], ["C", 0.3333, 0.0, 0.1252], ["C", 0.1667, 0.1667, 0.1252], ["C", 0.3333, 0.5, 0.1252], ["C", 0.5, 0.8333, 0.1252], ["C", 0.5, 0.3333, 0.1252], ["C", 0.6667, 0.6667, 0.1252], ["C", 0.8333, 0.0, 0.1252], ["C", 0.6667, 0.1667, 0.1252], ["C", 0.8333, 0.5, 0.1252], ["C", 0.0, 0.8333, 0.1252], ["C", 0.0, 0.3333, 0.1252], ["Si", 0.1667, 0.6667, 0.1669], ["Si", 0.3333, 0.0, 0.1669], ["Si", 0.1667, 0.1667, 0.1669], ["Si", 0.3333, 0.5, 0.1669], ["Si", 0.5, 0.8333, 0.1669], ["Si", 0.5, 0.3333, 0.1669], ["Si", 0.6667, 0.6667, 0.1669], ["Si", 0.8333, 0.0, 0.1669], ["Si", 0.6667, 0.1667, 0.1669], ["Si", 0.8333, 0.5, 0.1669], ["Si", 0.0, 0.8333, 0.1669], ["Si", 0.0, 0.3333, 0.1669], ["C", 1.0, 0.5, 0.1807], ["C", 0.1667, 0.8333, 0.1807], ["C", 0.0, 0.0, 0.1807], ["C", 0.1667, 0.3333, 0.1807], ["C", 0.3333, 0.6667, 0.1807], ["C", 0.3333, 0.1667, 0.1807], ["C", 0.5, 0.5, 0.1807], ["C", 0.6667, 0.8333, 0.1807], ["C", 0.5, 1.0, 0.1807], ["C", 0.6667, 0.3333, 0.1807], ["C", 0.8333, 0.6667, 0.1807], ["C", 0.8333, 0.1667, 0.1807], ["Si", 1.0, 0.5, 0.2226], ["Si", 0.1667, 0.8333, 0.2226], ["Si", 0.0, 0.0, 0.2226], ["Si", 0.1667, 0.3333, 0.2226], ["Si", 0.3333, 0.6667, 0.2226], ["Si", 0.3333, 0.1667, 0.2226], ["Si", 0.5, 0.5, 0.2226], ["Si", 0.6667, 0.8333, 0.2226], ["Si", 0.5, 1.0, 0.2226], ["Si", 0.6667, 0.3333, 0.2226], ["Si", 0.8333, 0.6667, 0.2226], ["Si", 0.8333, 0.1667, 0.2226], ["C", 0.1667, 0.6667, 0.2365], ["C", 0.3333, 0.0, 0.2365], ["C", 0.1667, 0.1667, 0.2365], ["C", 0.3333, 0.5, 0.2365], ["C", 0.5, 0.8333, 0.2365], ["C", 0.5, 0.3333, 0.2365], ["C", 0.6667, 0.6667, 0.2365], ["C", 0.8333, 0.0, 0.2365], ["C", 0.6667, 0.1667, 0.2365], ["C", 0.8333, 0.5, 0.2365], ["C", 0.0, 0.8333, 0.2365], ["C", 0.0, 0.3333, 0.2365], ["H", 0.1667, 0.6667, 0.2602], ["H", 0.3333, 0.0, 0.2602], ["H", 0.1667, 0.1667, 0.2602], ["H", 0.3333, 0.5, 0.2602], ["H", 0.5, 0.8333, 0.2602], ["H", 0.5, 0.3333, 0.2602], ["H", 0.6667, 0.6667, 0.2602], ["H", 0.8333, 0.0, 0.2602], ["H", 0.6667, 0.1667, 0.2602], ["H", 0.8333, 0.5, 0.2602], ["H", 0.0, 0.8333, 0.2602], ["H", 0.0, 0.3333, 0.2602], ["O", 0.7975, 0.0004, 0.7614], ["O", 0.1778, 0.3417, 0.6405], ["La", 0.6132, 0.8156, 0.7328], ["La", 0.0325, 0.2116, 0.7432], ["O", 0.8074, 0.3471, 0.9146], ["O", 0.802, 0.311, 0.833], ["La", 0.9322, 0.7985, 0.9352], ["O", 0.3145, 0.0069, 0.6978], ["La", 0.9941, 0.2067, 0.848], ["O", 0.1943, 0.17, 0.8549], ["O", 0.6041, 0.675, 0.7792], ["O", 0.3408, 0.487, 0.8933], ["O", 0.6705, 0.3379, 0.6419], ["O", 0.0202, 0.6352, 0.8572], ["La", 0.5082, 0.6449, 0.9295], ["La", 0.4368, 0.1252, 0.7418], ["La", 0.6255, 0.3524, 0.9412], ["O", 0.4923, 0.4813, 0.6422], ["Mg", 0.9876, 0.652, 0.6603], ["O", 0.9125, 0.8717, 0.8333], ["O", 0.5018, 0.9868, 0.7717], ["La", 0.0631, 0.9476, 0.7024], ["La", 0.7135, 0.5312, 0.7328], ["O", 0.0354, 0.1607, 0.7991], ["O", 0.852, 0.7882, 0.7303], ["O", 0.1941, 0.682, 0.7815], ["O", 0.3139, 0.9992, 0.8231], ["O", 0.9855, 0.49, 0.6417], ["La", 0.3459, 0.5631, 0.7944], ["La", 0.7365, 0.1321, 0.7915], ["O", 0.9974, 0.0106, 0.962], ["O", 0.5312, 0.0283, 0.9633], ["La", 0.4362, 0.2233, 0.667], ["O", 0.493, 0.0395, 0.6402], ["La", 0.1203, 0.9115, 0.8601], ["O", 0.7869, 0.8363, 0.9014], ["O", 0.9874, 0.5003, 0.9642], ["La", 0.1816, 0.2045, 0.9268], ["O", 0.1492, 0.3379, 0.9627], ["La", 0.2432, 0.6274, 0.8687], ["O", 0.5332, 0.3325, 0.7685], ["La", 0.1122, 0.5662, 0.7344], ["La", 0.3182, 0.4843, 0.6836], ["O", 0.1604, 0.8218, 0.6435], ["O", 0.34, 0.6874, 0.7122], ["La", 0.3888, 0.8564, 0.6749], ["O", 0.6611, 0.5394, 0.8433], ["O", 0.137, 0.9761, 0.9103], ["La", 0.794, 0.4551, 0.8722], ["O", 0.8266, 0.6, 0.7811], ["O", 0.54, 0.8806, 0.8992], ["La", 0.4364, 0.3654, 0.8677], ["La", 0.8251, 0.3235, 0.6798], ["O", 0.491, 0.479, 0.9641], ["O", 0.6658, 0.8234, 0.643], ["O", 0.4128, 0.7703, 0.8319], ["O", 0.6273, 0.4994, 0.9068], ["O", 0.8311, 0.6681, 0.6423], ["O", 0.0538, 0.3677, 0.6989], ["La", 0.7531, 0.0236, 0.9263], ["O", 0.0143, 0.0146, 0.6434], ["O", 0.3352, 0.6574, 0.6429], ["Mg", 0.7657, 0.9888, 0.6691], ["O", 0.9308, 0.5744, 0.7004], ["O", 0.1405, 0.4572, 0.8319], ["O", 0.7932, 0.6134, 0.966], ["O", 0.1525, 0.044, 0.7521], ["O", 0.6818, 0.8327, 0.9632], ["O", 0.4046, 0.4032, 0.8164], ["Mg", 0.3454, 0.8614, 0.7995], ["O", 0.7328, 0.0192, 0.8402], ["Mg", 0.056, 0.1935, 0.6674], ["O", 0.2406, 0.2294, 0.6904], ["La", 0.3413, 0.9513, 0.9298], ["O", 0.1521, 0.83, 0.9629], ["La", 0.256, 0.1732, 0.8008], ["O", 0.8355, 0.1838, 0.9653], ["O", 0.3497, 0.1687, 0.9616], ["O", 0.601, 0.2924, 0.7047], ["La", 0.9698, 0.5221, 0.8061], ["La", 0.694, 0.787, 0.8541], ["O", 0.4866, 0.1839, 0.8946], ["Mg", 0.6142, 0.5019, 0.7993], ["O", 0.618, 0.972, 0.6966], ["La", 0.5136, 0.0137, 0.8603], ["O", 0.5763, 0.6052, 0.7006], ["O", 0.9856, 0.2113, 0.9065], ["O", 0.9257, 0.0569, 0.6976], ["O", 0.8431, 0.1627, 0.6432], ["La", 0.8923, 0.8556, 0.7804], ["O", 0.2302, 0.4384, 0.7527], ["Mg", 0.6575, 0.6488, 0.6608], ["Mg", 0.9707, 0.3479, 0.9396], ["O", 0.3518, 0.6811, 0.9615], ["O", 0.2869, 0.8557, 0.8818], ["O", 0.9126, 0.3458, 0.7642]]}, "definitions": "The barrier for holes is the channel's valence edge less the insulator's, and that for electrons is the insulator's conduction edge less the channel's. By our own rule, the glass's valence edge passes over one filled level for every 20 anions, which in oxides usually puts it 0.2 to 0.7 eV under the highest, and with nitrogen can put it further. Its conduction edge passes over up to as many empty levels that are spread over fewer than ten atoms.", "run_times": ["r²SCAN and HSE06 on the channel's crystal (8 atoms): 8 s on 16 vCPUs (Intel Xeon).", "melt, quench and vibrations of the glass with PET-MAD, 6 runs (96 atoms): 672 to 782 s each on 4 vCPUs (Intel Xeon).", "r²SCAN relaxation of the glass in the DFT code, 6 runs (96 atoms): 94 to 1,003 s each on 16 vCPUs (AMD EPYC).", "levels of the glass in the DFT code, once with HSE06 and twice with dielectric-dependent PBE0, 6 runs (96 atoms): 298 to 543 s each on 16 vCPUs (AMD EPYC, Intel Xeon).", "melt and quench of the insulator on the channel with PET-MAD, 10 runs (264 atoms): 1,046 to 1,795 s each on 16 vCPUs (AMD EPYC).", "r²SCAN relaxation of the stack in the DFT code, 10 runs (360 atoms): 270 to 713 s each on 16 vCPUs (AMD EPYC, Intel Xeon)."]}